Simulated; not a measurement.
{"formula": "Ba2Au7Zn", "space_group": "P-4m2", "property": "Mössbauer parameters", "of": {"nucleus": "197Au"}, "method": {"name": "r²SCAN", "program": "dft", "known_error": "Those of linear gold(I) were 11 to 38% too small, and those of square-planar gold(III) up to 1.9 mm/s off, most of all where the measured one is near zero."}, "notes": ["Spin–orbit coupling is left out, which can move the gradients at and beside Au. In our tests it moved some heavy elements' by next to nothing, and Bi's in Bi₂Se₃ by over half.", "Where the asymmetry is near 1, the signs and Vzz's axis say little.", "The line was fitted to shifts from −1.47 to +2.45 mm/s, so one outside that range may be further off."], "values": {"sites": {"Au1": {"isomer_shift_mm_per_s": null, "quadrupole_splitting_mm_per_s": 1.1, "Vzz_1e21_V_per_m2": 10.3, "asymmetry": 0, "Vzz_axis": "along c"}, "Au2": {"isomer_shift_mm_per_s": null, "quadrupole_splitting_mm_per_s": 1.25, "Vzz_1e21_V_per_m2": 11.8, "asymmetry": 0, "Vzz_axis": "along c"}, "Au3": {"isomer_shift_mm_per_s": null, "quadrupole_splitting_mm_per_s": 1.25, "Vzz_1e21_V_per_m2": 11.8, "asymmetry": 0, "Vzz_axis": "along c"}, "Au4": {"isomer_shift_mm_per_s": null, "quadrupole_splitting_mm_per_s": 2.21, "Vzz_1e21_V_per_m2": 18.5, "asymmetry": 0.9, "Vzz_axis": "at right angles to c"}, "Au5": {"isomer_shift_mm_per_s": null, "quadrupole_splitting_mm_per_s": -1.87, "Vzz_1e21_V_per_m2": -17.7, "asymmetry": 0.07, "Vzz_axis": "along c (towards a neighbouring Au)"}}}, "structure": {"cell": {"a": 4.664, "c": 11.134}, "sites": [["Ba", "2g", 0, 0.5, 0.244], ["Au", "1a", 0, 0, 0], ["Au", "1b", 0.5, 0.5, 0], ["Au", "1c", 0.5, 0.5, 0.5], ["Au", "2g", 0, 0.5, 0.6219], ["Au", "2g", 0, 0.5, 0.8621], ["Zn", "1d", 0, 0, 0.5]], "relaxed_in": "r²SCAN", "starting_structure": "a calculated one from the Alexandria database"}, "ground_state": {"method": "r²SCAN", "program": "dft", "energy_above_hull_meV_per_atom": 71, "magnetic_order": "none"}, "notes_on_the_results": {"notes": ["The parameters are for atoms at rest. Velocities are for the γ ray of 77.3 keV. The splitting has the sign of eQVzz, for the ground level's tabulated quadrupole moment Q of +547 mb (Stone, IAEA, INDC(NDS)-0833, 2021). A site's number counts its element's sites in the structure's order.", "At Au1 the isomer shift comes out as +3.04 mm/s.", "At Au2 the isomer shift comes out as +2.93 mm/s.", "At Au3 the isomer shift comes out as +3.12 mm/s.", "At Au4 the isomer shift comes out as +3.66 mm/s.", "At Au5 the isomer shift comes out as +3.17 mm/s.", "By Löwdin's projections in the DFT code, Au3's d orbitals hold 9.78 electrons, and dxy + dx²−y² − (dxz + dyz)/2 − dz² is −0.01, with z along the axis of Vzz; Au4's d orbitals hold 9.76 electrons, and dxy + dx²−y² − (dxz + dyz)/2 − dz² is +0.01, with z along the axis of Vzz; Au5's d orbitals hold 9.75 electrons, and dxy + dx²−y² − (dxz + dyz)/2 − dz² is +0.01, with z along the axis of Vzz. These counts move charge from anions to cations, so they compare only between sites with like neighbours, and to about 0.03 electron. A positive imbalance makes Vzz more positive, but uneven p orbitals, which aren't counted, often outweigh it.", "The isomer shift is against a source in Pt, from the density at the nucleus by a straight line that is fitted to the measured shifts of 12 sites. It misses those by nearly a fifth of their range, so the shift isn't given as a value."]}, "run_times": {"this_property": ["r²SCAN single point with electric field gradients (10 atoms, 1,620 k-points): 2.0 min on 4 vCPUs (Intel Xeon).", "r²SCAN single point with electric field gradients on a coarser k-mesh as a check (10 atoms, 768 k-points): 1.9 min on 4 vCPUs (Intel Xeon).", "r²SCAN single point (10 atoms, 384 k-points): 65 s on 4 vCPUs (Intel Xeon).", "Together these used 20 vCPU-minutes."]}}